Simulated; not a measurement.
{"formula": "Ag2NiTi2S6", "space_group": "P-31m", "property": "band gap and magnetic moments under pressure", "method": {"name": "r²SCAN, from cells of slightly less and more volume with the shape and atoms relaxed, at 0 K", "program": "dft", "known_error": "In our tests of r²SCAN on nine mostly stiff crystals without moments, the gap's dE/d ln V was on average 1.0 eV from the measured one and its dE/dP 7 meV per GPa, though a soft crystal's error per GPa can be many times that, and those tests say nothing of a magnet's slopes."}, "notes": ["The remaining notes are on the crystal's structure and ground state.", "r²SCAN's large moments can open a gap in a chalcogenide or pnictide of Fe, Co or Ni that is really a metal, as FeSe is, though a real gap may also be over twice as wide.", "r²SCAN can choose the wrong magnetic order, or give one to a crystal that really has none."], "structure": {"cell": {"a": 6.045, "c": 6.404}, "sites": [["Ag", "2c", "1/3", "2/3", 0], ["Ni", "1b", 0, 0, 0.5], ["Ti", "2d", "1/3", "2/3", 0.5], ["S", "6k", 0.329, 0, 0.2867]], "relaxed_in": "r²SCAN", "starting_structure": "a calculated one from the Alexandria database"}, "values": {"gap_slope_with_pressure_meV_per_GPa": -35.5, "gap_slope_with_log_volume_eV": 2.43, "least_direct_gap_slope_with_log_volume_eV": 2.04, "log_moment_slope_with_log_volume": 0.04, "hydrostatic_bulk_modulus_GPa": 68.4}, "ground_state": {"method": "r²SCAN", "program": "dft", "energy_above_hull_meV_per_atom": 36, "band_gap_eV": 0.67, "magnetic_order": "antiferromagnetic"}, "notes_on_the_results": {"notes": ["With 2% less and more volume (steps of 0.02 in ln V), and the shape and atoms relaxed, in the same magnetic order, the pressure changes by +1.43 and −1.31 GPa, which is a bulk modulus of 68.4 GPa. Each 1% of volume changes a by 0.27% and c by 0.46%.", "The r²SCAN gap changes by −49 meV when squeezed and by +48 meV when stretched, so dE/d ln V is 2.43 eV and dE/dP is −35.5 meV per GPa.", "The least direct gap changes by −42 meV when squeezed and by +40 meV when stretched, so its dE/d ln V is 2.04 eV and its dE/dP is −29.8 meV per GPa.", "The integral of the spin density's size, which is 0.19 μB per atom, changes by −0.08% when squeezed and by +0.07% when stretched, so d ln m/d ln V is 0.04."]}, "run_times": {"this_property": ["r²SCAN relaxation in a fixed cell, 5 runs (22 atoms, 108 k-points, spin-polarised): from 19 s (1 step) to 39 s (3 steps) on 16 vCPUs (AMD EPYC), summing to 2.3 min.", "r²SCAN single point with band energies, 3 runs (22 atoms, 108 k-points, bands at 31 k-points, spin-polarised): 21 to 25 s each on 16 vCPUs (AMD EPYC), summing to 69 s.", "Together these used 55 vCPU-minutes."]}}